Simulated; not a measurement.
{"formula": "BaPt4Sn12", "space_group": "Im-3", "property": "electric field gradients and quadrupole couplings", "method": {"name": "r²SCAN", "program": "dft", "known_error": "These runs use's own PAW data, which differ from the ground state's."}, "notes": ["The gradients are for atoms at rest. Vzz is the tensor's principal value of largest size.", "Spin–orbit coupling is left out, which can move the gradients at and beside Pt and Sn. In our tests it moved some heavy elements' by next to nothing, and Bi's in Bi₂Se₃ by over half.", "We haven't compared a gradient at Pt with measurement, so the known error doesn't cover it."], "caution": "Some of these results are doubtful; see the notes after them.", "structure": {"cell": {"a": 9.509}, "sites": [["Ba", "2a", 0, 0, 0], ["Pt", "8c", 0.25, 0.25, 0.25], ["Sn", "24g", 0, 0.1598, 0.3466]], "relaxed_in": "r²SCAN", "starting_structure": "a calculated one from the Alexandria database"}, "values": {"sites": {"Ba": {"Vzz_1e21_V_per_m2": 0.0}, "Pt": {"Vzz_1e21_V_per_m2": 3.64, "asymmetry": 0.0, "Vzz_axis": "along ⟨111⟩"}, "Sn": {"Vzz_1e21_V_per_m2": 11.4, "asymmetry": 0.62}}}, "ground_state": {"method": "r²SCAN", "program": "dft", "energy_above_hull_meV_per_atom": 0, "magnetic_order": "none"}, "notes_on_the_results": {"notes": ["Among the atoms of Pt, Vzz lies along 4 different directions.", "By Löwdin's projections in the DFT code, Pt's d orbitals hold 9.05 electrons, and dxy + dx²−y² − (dxz + dyz)/2 − dz² is −0.05, with z along the axis of Vzz. These counts move charge from anions to cations, so they compare only between sites with like neighbours, and to about 0.03 electron. A positive imbalance makes Vzz more positive, but uneven p orbitals, which aren't counted, often outweigh it.", "The gradient at Pt is what is left of large parts that cancel.", "At Sn, a coarser mesh of k-points may change the gradient by up to a quarter, or by 0.04 × 10²¹ V/m² where it is small."]}, "run_times": {"this_property": ["r²SCAN single point with electric field gradients (17 atoms, 8×8×8 k-mesh): 71 s on 4 vCPUs (Intel Xeon).", "r²SCAN single point with electric field gradients on a coarser k-mesh as a check (17 atoms, 6×6×6 k-mesh): 70 s on 4 vCPUs (Intel Xeon).", "r²SCAN single point (17 atoms, 6×6×6 k-mesh): 50 s on 4 vCPUs (Intel Xeon).", "Together these used 13 vCPU-minutes."]}}